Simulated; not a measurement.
{"formula": "Sr3GeO5", "space_group": "I4/mcm", "property": "electric field gradients and quadrupole couplings", "method": {"name": "r²SCAN", "program": "dft", "known_error": "In our tests on 74 crystals, 83 quadrupole couplings of various elements lay typically 10% from the measured ones, and within 25% four times in five, though small ones can be far off."}, "notes": ["The gradients are for atoms at rest. Vzz is the tensor's principal value of largest size. A coupling is the size of eQVzz/h, for the isotope's tabulated quadrupole moment Q (Stone, IAEA, INDC(NDS)-0833, 2021). A site's number counts its element's sites in the structure's order.", "The remaining notes are on the crystal's structure and ground state.", "The gap in r²SCAN is typically 20 to 30% too narrow, by our tests."], "caution": "The crystal's structure or ground state is in some doubt; see the notes after the results.", "structure": {"cell": {"a": 6.882, "c": 11.233}, "sites": [["Sr", "4a", 0, 0, 0.25], ["Sr", "8h", 0.1803, 0.6803, 0], ["Ge", "4b", 0, 0.5, 0.25], ["O", "4c", 0, 0, 0], ["O", "16l", 0.1408, 0.6408, 0.347]], "relaxed_in": "r²SCAN", "starting_structure": "a guess, made by putting other elements into a known structure and scaling its cell"}, "values": {"sites": {"Sr1": {"Vzz_1e21_V_per_m2": -4.37, "asymmetry": 0.0, "isotope": "87Sr", "quadrupole_coupling_size_MHz": 32.2, "highest_NQR_line_MHz": 5.37}, "Sr2": {"Vzz_1e21_V_per_m2": -9.19, "asymmetry": 0.14, "isotope": "87Sr", "quadrupole_coupling_size_MHz": 67.8, "highest_NQR_line_MHz": 11.3}, "Ge": {"Vzz_1e21_V_per_m2": -3.26, "asymmetry": 0.0, "isotope": "73Ge", "quadrupole_coupling_size_MHz": 15.4, "highest_NQR_line_MHz": 2.57}, "O1": {"Vzz_1e21_V_per_m2": 2.47, "asymmetry": 0.0, "Vzz_axis": "along c (towards a neighbouring Sr)", "isotope": "17O", "quadrupole_coupling_size_MHz": 1.53, "highest_NQR_line_MHz": 0.458}, "O2": {"Vzz_1e21_V_per_m2": 7.36, "asymmetry": 0.21, "Vzz_axis": "towards a neighbouring Ge", "isotope": "17O", "quadrupole_coupling_size_MHz": 4.56, "highest_NQR_line_MHz": 1.36}}}, "ground_state": {"method": "r²SCAN", "program": "dft", "energy_above_hull_meV_per_atom": 24, "magnetic_order": "none"}, "notes_on_the_results": {"notes": ["By Löwdin's projections, O1's p orbital along the axis of Vzz holds 1.65 electrons, and the two across it 1.69 each on average; O2's p orbital along the axis of Vzz holds 1.54 electrons, and the two across it 1.74 each on average. These counts move charge from anions to cations, so they compare only between sites with like neighbours, and to about 0.03 electron. In our tests an imbalance of under 0.2 electron followed the gradient poorly.", "The remaining notes are on the crystal's structure and ground state.", "Another structure of this formula, one from the Materials Project in space group P4/ncc, lies 18 meV per atom below the crystal."]}, "run_times": {"this_property": ["r²SCAN single point with electric field gradients (18 atoms, 144 k-points): 12 s on 4 vCPUs (AMD EPYC).", "r²SCAN single point (18 atoms, 144 k-points): 19 s on 4 vCPUs (AMD EPYC).", "Together these used 2.1 vCPU-minutes."]}}